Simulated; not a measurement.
{"formula": "Zr", "space_group": "P6/mmm", "property": "dilute substitutional solute", "of": {"solute": "Ga"}, "method": {"name": "r²SCAN supercell, relaxed in a fixed cell and corrected for its strain", "program": "dft", "known_error": "In pure non-magnetic metals, plain r²SCAN missed 22 measured heats of solution by 0.13 eV on average and up to 0.5, 32 changes of volume by 0.6 Å³ and up to 3.8, with transition metals' the worst, and 18 bindings with a vacancy by 0.07 eV and up to 0.2, and all three heats at saturation were 0.3 to 0.7 eV too high."}, "notes": ["One atom of Ga took the place of one of Zr in a supercell of 48 atoms that repeats every 10.1 Å, and the atoms were relaxed in the fixed cell. Each of two unlike sites was calculated.", "An element's sites are numbered in the order in which the structure lists them."], "values": {"replaces": "Zr", "site": ["Zr", "2d", "1/3", "2/3", 0.5], "heat_of_solution_from_its_element_eV": -0.64, "heat_of_solution_at_saturation_eV": 0.95, "change_of_volume_Å3_per_solute_atom": -6.8, "strongest_binding_with_a_neighbouring_vacancy_that_is_not_rare_eV": 0.41}, "structure": {"cell": {"a": 5.039, "c": 3.157}, "sites": [["Zr", "1a", 0, 0, 0], ["Zr", "2d", "1/3", "2/3", 0.5]], "relaxed_in": "r²SCAN", "starting_structure": "a calculated one from the Materials Cloud three-dimensional crystals database, as copied in the data set Massive Atomic Diversity"}, "ground_state": {"method": "r²SCAN", "program": "dft", "energy_above_hull_meV_per_atom": 0, "magnetic_order": "none"}, "notes_on_the_results": {"notes": ["Its heat of solution on Zr2 is −0.64 eV, counted from α-Ga (space group Cmce), so dissolving it gives off heat. The heat would be −0.44 eV on Zr1. At saturation the heat on Zr2 is 0.95 eV, with a chemical potential, counted from the element at 0 K, of −1.59 eV for Ga, in equilibrium with elemental Zr and solid Zr₂Ga from the Materials Project. The higher the heat at saturation, the less dissolves.", "With the Ga on Zr2, relaxing moves the nearest atoms: 11 Zr by 0.03 to 0.13 Å inwards. The Ga stays on the site, and as nearest neighbours has 11 Zr at 2.84 to 3.28 Å. By the cell's stress and the host's bulk modulus, each atom of Ga would shrink the crystal by 6.8 Å³, or 29% of a mean atom's volume. This state has no moments, and no run started with one on the solute.", "On Zr1 the Ga would change the volume by −11.4 Å³, and has 14 Zr at 3.11 to 3.28 Å.", "Its binding energy with a vacancy of Zr2 at 2.91 Å is 0.41 eV, so they attract. There the Ga, which is on Zr2, moves 1.45 Å towards the empty site, which is 50% of the way. With other neighbours it is 0.21 eV for Zr1 at 3.31 Å and −0.06 eV for Zr2 at 3.16 Å. Each is counted from the solute and the vacancy in cells of their own, with every cell corrected for its strain. A lone vacancy takes 1.83 eV on Zr2 and 3.28 eV on Zr1. A kind that takes over 0.3 eV more than the cheapest is rare, and its binding doesn't count. In the cell that gives the binding of 0.41 eV, one Zr lies 8.1 Å away, about as far as the supercell reaches, yet its bond to one Zr, which is 5.9 Å from the defect, goes from 3.16 to 3.06 Å. So the distortion may be that of the defect and its copies together, and a lone one's may differ.", "No site between the atoms was calculated. Each cell was relaxed again after the Ga, or a lone vacancy's neighbour, had been pushed 0.3 Å off its place, so that no symmetry could hold it. That gained no more than 0.02 eV. A lower form may still have been missed. Zero-point motion and the entropy of vibrations are left out."]}, "run_times": {"this_property": ["Choice of a supercell: 3 s on 16 vCPUs (AMD EPYC).", "r²SCAN single point (3 atoms, 2,880 k-points): 9 s on 4 vCPUs (AMD EPYC).", "r²SCAN single point (47 atoms, 3×3×3 k-mesh, spin-polarised): 95 s on 16 vCPUs (AMD EPYC).", "r²SCAN single point, 2 runs (3 atoms, 2,880 k-points): 8 to 9 s each on 4 vCPUs (AMD EPYC).", "r²SCAN single point, 13 runs: from 35 s (48 atoms, 3×3×3 k-mesh, spin-polarised) to 2.5 min (47 atoms, 180 k-points) on 16 vCPUs (AMD EPYC), summing to 18 min.", "r²SCAN relaxation in a fixed cell, 20 runs (3×3×3 k-mesh): from 18 s (48 atoms, 4 steps) to 2.1 min (47 atoms, 7 steps) on 16 vCPUs (AMD EPYC), summing to 23 min.", "r²SCAN relaxation in a fixed cell (47 atoms, 3×3×3 k-mesh, 10 steps): 79 s on 16 vCPUs (AMD EPYC).", "Together these used 12 vCPU-hours.", "Its runs, timed or not, include those on the perfect crystal, but not any shared ones behind its elements' energies and its competing phases."]}}